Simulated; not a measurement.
{"formula": "ZrPd3", "space_group": "P6_3/mmc", "property": "vacancy", "of": {"defect": "Pd vacancy", "site": ["Pd", "6g", 0.5, 0, 0], "charge": 0}, "method": {"name": "r²SCAN supercell, relaxed in a fixed cell", "program": "dft", "known_error": "In 25 pure metals the vacancy's energy was 0.3 eV from the measured one on average and up to 1.1 eV off; no alloy or metallic compound was checked, and of magnetic compounds only two oxides, whose O vacancies were 0.3 and 0.9 eV too high."}, "notes": ["It is in a supercell of 48 atoms that repeats every 9.3 Å.", "In the compound the chemical potential of Pd is at most its element's, and wherever it is lower, the vacancy costs less by as much.", "An element's sites are numbered in the order in which the structure lists them."], "values": {"formation_energy_with_its_atom_put_in_its_element_eV": 2.16, "the_same_with_no_atom_moved_eV": 2.24, "element_as": "fcc Pd (space group Fm-3m, ferromagnetic in r²SCAN, unlike the real metal; the moments lower that metal by about 10 meV per Pd atom)", "change_of_net_moment_muB": 0.0}, "structure": {"cell": {"a": 5.643, "c": 9.282}, "sites": [["Zr", "2a", 0, 0, 0], ["Zr", "2c", "1/3", "2/3", 0.25], ["Pd", "6g", 0.5, 0, 0], ["Pd", "6h", 0.8304, 0.6608, 0.25]], "relaxed_in": "r²SCAN", "starting_structure": "a measured one from the Crystallography Open Database"}, "ground_state": {"method": "r²SCAN", "program": "dft", "energy_above_hull_meV_per_atom": 0, "magnetic_order": "none"}, "notes_on_the_results": {"notes": ["Of the sites that DFT relaxed, the cheapest is Pd1.", "Relaxing moves the nearest atoms: 4 Zr by 0.05 Å inwards; 8 Pd by 0.02 Å inwards.", "A learned potential (PET-OMat) gave DFT its first guesses, and found no other low minimum by pushing the atoms around this vacancy. Also relaxed: Pd2, 0.18 eV higher (its largest move is Zr's 0.06 Å). That comparison is only on the relaxation's coarser k-points."]}, "run_times": {"this_property": ["The learned potential PET-OMat, relaxations of a supercell with a vacancy (47 atoms, 2 defect positions): 26 s on 16 vCPUs (AMD EPYC).", "r²SCAN relaxation in a fixed cell, 3 runs (3×3×3 k-mesh): from 26 s (47 atoms, 3 steps) to 32 s (48 atoms, 4 steps) on 16 vCPUs (AMD EPYC), summing to 90 s.", "r²SCAN single point, 8 runs: from 16 s (16 atoms, 756 k-points) to 2.0 min (47 atoms, 252 k-points) on 16 vCPUs (AMD EPYC), summing to 6.5 min.", "r²SCAN single point (16 atoms, 81 k-points): 14 s on 4 vCPUs (AMD EPYC).", "Together these used 2.3 vCPU-hours.", "Its runs, timed or not, include those on the perfect crystal, but not any shared ones behind its element's energy."]}}